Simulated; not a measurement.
{"formula": "AlSb", "space_group": "F-43m", "property": "a dopant's or impurity's charge states, levels and formation energy", "of": {"defect": "interstitial Ru"}, "series": ["Guests between the atoms in AlSb (F-43m)", "Ru between the atoms in different crystals"], "results": {"r²SCAN+rVV10": {"method": {"name": "r²SCAN+rVV10 supercell at one k-point, searched from several starting structures in PBEsol, corrected for its size, and set against HSE06's band edges, with the energies of the states that are stable or nearly so from a larger supercell of 128 atoms at four k-points", "program": "VASP 6.6.1 for the supercells and the alignment of the band edges, and our DFT code for the host's permittivities, gap in HSE06 and competing phases, with our own scripts for the search, the relaxations and the size correction", "known_error": "As it's run here, against 10 measured levels of interstitials (all in Si or Ge), this method was 0.08 eV off on average, or 7% of the gap (18% at worst), where guessing mid-gap is 27% off. Any that it didn't find in the gap (2) count as at its edge. That passed our mark. As it's run here, against 33 measured levels of 4d and 5d metals on a site (21 in Si or Ge), this method was 0.18 eV off on average, or 14% of the gap (35% at worst), and mostly too high, where guessing mid-gap is 26% off. Any that it didn't find in the gap (5) count as at its edge. That passed our mark. The tests of the method as it's run here weren't blind: the calculation, and our rules for which values count, were refined after results on those cases had been seen, though nothing was fitted to them. Formation energies were checked only for 8 interstitial 3d metals in Si, and were 0.43 eV (16%) from measured ones on average, and mostly too low.", "formation_energies": "They are VASP's, all lowered by 0.03 eV, which is our DFT code's difference from it on single points at a charge of 0, each with its own elements. That is because VASP's PAW files here are lighter."}, "values": {"host_band_gap_in_HSE06_eV": 1.76, "stable_charges": [2, 1, 0, -2], "further_charges_may_be_stable": true, "transition_levels": [{"charges": "+2/+1", "above_valence_band_eV": 0.09, "below_conduction_band_eV": 1.67}, {"charges": "+1/0", "above_valence_band_eV": 0.41, "below_conduction_band_eV": 1.35}, {"charges": "0/-2", "above_valence_band_eV": 1.5, "below_conduction_band_eV": 0.25}], "formation_energy_with_fermi_level_at_valence_band_top_eV": {"+2": 2.67, "+1": 2.75, "0": 3.16, "-1": 4.75, "-2": 6.17, "-3": 8.47}, "formation_energy_with_fermi_level_in_mid_gap_eV": 3.16, "growth_for_these_energies": {"favours_the_defect": "most", "chemical_potentials_from_elements_at_0_K_eV": {"Ru": -1.3}, "in_equilibrium_with": ["elemental Sb", "solid RuAl₂ from the Materials Project"]}, "unpaired_electrons": {"+2": 0, "+1": 1, "0": 2, "-2": 0}}, "bader_charges": {"method": "Bader's partition of r²SCAN+rVV10's density in our DFT code, on VASP's structures and spins, in units of e. They are usually much smaller than formal charges.", "by_the_cell's_charge": {"+2": {"guest": -0.51, "nearest_neighbours": [{"element": "Al", "count": 4, "mean_charge": 1.87, "in_the_perfect_crystal": 1.84}, {"element": "Sb", "count": 6, "mean_charge": -1.6, "in_the_perfect_crystal": -1.84}]}, "+1": {"guest": -0.65, "nearest_neighbours": [{"element": "Al", "count": 4, "mean_charge": 1.87, "in_the_perfect_crystal": 1.84}, {"element": "Sb", "count": 4, "mean_charge": -1.63, "in_the_perfect_crystal": -1.84}]}, "0": {"guest": -0.72, "nearest_neighbours": [{"element": "Al", "count": 4, "mean_charge": 1.87, "in_the_perfect_crystal": 1.84}, {"element": "Sb", "count": 6, "mean_charge": -1.74, "in_the_perfect_crystal": -1.84}]}, "−2": {"guest": -1.94, "nearest_neighbours": [{"element": "Al", "count": 4, "mean_charge": 1.85, "in_the_perfect_crystal": 1.84}, {"element": "Sb", "count": 3, "mean_charge": -1.63, "in_the_perfect_crystal": -1.84}]}}}, "second_code": {"method": "Our DFT code repeated the stable states in r²SCAN+rVV10 as single points on VASP's structures and spins, with its own PAW files and its own energies of the elements. It then searched each for a lower electronic state, with the spin free and the atoms held. The structures, the band edges, any change in a larger supercell and any hydrogen-like estimate are taken from the first calculation, so those aren't checked.", "levels_above_valence_band": {"(+2/+1)": {"VASP_eV": 0.09, "dft_eV": 0.07, "difference_as_percent_of_the_gap": -1.2}, "(+1/0)": {"VASP_eV": 0.41, "dft_eV": 0.38, "difference_as_percent_of_the_gap": -1.2}, "(0/−2)": {"VASP_eV": 1.5, "dft_eV": 1.53, "difference_as_percent_of_the_gap": 1.7}}, "formation_energy_from_the_elements_in_mid_gap": {"VASP_eV": 1.88, "dft_eV": 1.86, "difference_as_percent": -1.5}, "search_by_charge": {"+2": "It found no state more than 0.05 eV lower.", "+1": "It found no state more than 0.05 eV lower.", "0": "It found no state more than 0.05 eV lower.", "−2": "It found no state more than 0.05 eV lower."}}, "g0w0": {"method": "Our DFT code ran G₀W₀ from r²SCAN, without spin–orbit coupling, on the host's own cell, with a k-mesh of 4×4×4, and on the defect's closed shells, with the supercell's 54 sites and one k-point. A closed shell's quasiparticle gives the level with the atoms held, and our own code corrects that for the cell's size, taking its charge as a point. VASP's energy of the relaxation that follows is added where an electron leaves, and subtracted where one arrives. A level that takes several electrons at once is the mean of its steps. These levels weren't converged in the cell's size or checked against measurements, and a d or f level can depend strongly on the functional from which G₀W₀ starts.", "host's_gap_eV": 1.95, "levels": {"(+2/+1)": {"r²SCAN+rVV10's_level_as_percent_of_HSE06's_gap": 5, "G₀W₀'s_level_above_its_valence_band_eV": 0.2, "as_percent_of_its_gap": 10, "steps": [{"from_charge": 2, "to_charge": 1, "G₀W₀'s_level_with_the_atoms_held_eV": 0.25, "r²SCAN+rVV10's_relaxation_energy_eV": 0.14, "change_in_a_larger_supercell_eV": 0.1}]}}}}, "HSE06": {"method": {"name": "HSE06 supercell at one k-point, with the atoms relaxed from where r²SCAN+rVV10 left them after a search in PBEsol, and corrected for its size, with r²SCAN+rVV10's changes of energy in a larger supercell of 128 atoms at four k-points", "program": "Our DFT code, after the semilocal runs in VASP 6.6.1, with our own scripts for the search, the relaxations and the size correction", "known_error": "As it's run here, against 9 measured levels of interstitials (all in Si or Ge), this method was 0.13 eV off on average, or 12% of the gap (28% at worst), where guessing mid-gap is 26% off. Any that it didn't find in the gap (2) count as at its edge. That missed our pass mark, since it lacked over a fifth of the levels. It gave no value for 1 more. As it's run here, against 33 measured levels of 4d and 5d metals on a site (21 in Si or Ge), this method was 0.12 eV off on average, or 10% of the gap (32% at worst), and mostly too high, where guessing mid-gap is 26% off. Any that it didn't find in the gap (6) count as at its edge. That passed our mark. The tests of the method as it's run here weren't blind: the calculation, and our rules for which values count, were refined after results on those cases had been seen, though nothing was fitted to them."}, "values": {"host_band_gap_eV": 1.76, "stable_charges": [1, 0, -2], "transition_levels": [{"charges": "+1/0", "above_valence_band_eV": 0.25, "below_conduction_band_eV": 1.5}, {"charges": "0/-2", "above_valence_band_eV": 1.53, "below_conduction_band_eV": 0.22}]}}, "DD-RSH-CAM": {"method": {"name": "DD-RSH-CAM supercell at one k-point, with the atoms relaxed from where r²SCAN+rVV10 left them after a search in PBEsol, and corrected for its size, with r²SCAN+rVV10's changes of energy in a larger supercell of 128 atoms at four k-points", "program": "Our DFT code, after the semilocal runs in VASP 6.6.1, with our own scripts for the search, the relaxations and the size correction", "known_error": "As it's run here, against 9 measured levels of interstitials (all in Si or Ge), this method was 0.23 eV off on average, or 20% of the gap (54% at worst), and mostly too high, where guessing mid-gap is 26% off. Any that it didn't find in the gap (2) count as at its edge. That missed our pass mark, since it lacked over a fifth of the levels. It gave no value for 1 more. As it's run here, against 31 measured levels of 4d and 5d metals on a site (21 in Si or Ge), this method was 0.17 eV off on average, or 13% of the gap (32% at worst), and mostly too high, where guessing mid-gap is 25% off. Any that it didn't find in the gap (6) count as at its edge. That passed our mark. It gave no value for 2 more. The tests of the method as it's run here weren't blind: the calculation, and our rules for which values count, were refined after results on those cases had been seen, though nothing was fitted to them."}, "values": {"host_band_gap_eV": 1.79, "stable_charges": [1, 0, -2], "transition_levels": [{"charges": "+1/0", "above_valence_band_eV": 0.13, "below_conduction_band_eV": 1.66}, {"charges": "0/-2", "above_valence_band_eV": 1.75, "below_conduction_band_eV": 0.04}]}}}, "formation_energy_from_the_elements_in_mid_gap": {"about": "The guest comes from its element at 0 K, and any atom that it replaces returns to its own, so no compound limits their chemical potentials. The Fermi level is in the middle of HSE06's gap, and each method has its own lowest charge there. The elements have r²SCAN's structures and magnetic orders in each method, but for weak moments and moves worth under 0.05 eV, and any change that r²SCAN found in a larger supercell is added in each. Unless it's noted otherwise, the r²SCAN and rev-vdW-DF2 values are VASP's, shifted by our DFT code's difference from it on single points in r²SCAN. The HSE06 value comes from the same code and supercells as its levels, with no dispersion forces. The rev-vdW-DF2 value comes from single points in VASP on r²SCAN's structures and spins, at each charge within 0.5 eV of the lowest in r²SCAN. HSE06's and rev-vdW-DF2's formation energies haven't been checked against measurements. HSE06's value rests on elemental Ru, and a hybrid is poorly suited to a metal with partly filled d bands.", "r²SCAN+rVV10": {"program": "VASP, shifted towards our DFT code", "charge": 0, "energy_eV": 1.86}, "HSE06": {"program": "our DFT code", "charge": 0, "energy_eV": 1.4, "by_charge_with_fermi_level_at_valence_band_top_eV": {"+1": 1.14, "0": 1.4, "−2": 4.46}}, "rev-vdW-DF2": {"program": "VASP, shifted towards our DFT code", "charge": 0, "energy_eV": 2.17}, "agreement": {"on_the_sign": "they agree", "spread_eV": 0.77, "spread_as_percent_of_the_mean_size": 43}}, "explaining_quantities": {"about": "These are for the first supercell, and the charges that came out stable, except those whose energy is only an estimate. Each functional relaxes from the last one's structure, and stops once it's predicted to gain under 8 meV more (16 in r²SCAN, after its first step), so distances may be a few hundredths of an Å off its own minimum, or still the last one's. One k-point can split bonds that should be equal, by as much as 6% for a soft centre in a narrow gap, and so a splitting of that size doesn't show a real distortion. A guest's move off its site may be false too. Orbitals are Kohn–Sham ones at the supercell's one k-point, which misses the band edges, and count from that functional's own valence-band top with no correction for the cell's charge, so they aren't transition levels. The nearest atoms needn't all be bonded.", "host_band_edges_on_r²SCAN+rVV10's_structure_with_the_mean_potentials_aligned": {"r²SCAN+rVV10": {"valence_band_top_eV": 0.0, "conduction_band_bottom_eV": 1.42}, "HSE06": {"valence_band_top_eV": -0.26, "conduction_band_bottom_eV": 1.49}}, "host_static_permittivity_in_r²SCAN_principal_values": [11.5, 11.5, 11.5], "r²SCAN+rVV10": {"moments_and_shares": "within VASP's atomic spheres", "by_charge": {"+2": {"no_atom_moved_in_this_functional": true, "nearest_atoms_Å": {"Al": [2.64, 2.67, 2.76, 2.78], "Sb": [3.02, 3.03, 3.03, 3.05, 3.05, 3.05]}, "largest_move_of_a_host_atom_Å": 0.09, "the_cell's_moment_μB": 0, "highest_filled_orbital": {"eV": -0.21, "percent_on_the_guest": 10}, "lowest_empty_orbital": {"eV": 0.3, "percent_on_the_guest": 66}}, "+1": {"no_atom_moved_in_this_functional": true, "nearest_atoms_Å": {"Al": [2.6, 2.61, 2.73, 2.73], "Sb": [2.97, 2.97, 3.01, 3.02, 3.21, 3.24]}, "largest_move_of_a_host_atom_Å": 0.18, "the_cell's_moment_μB": 1, "moment_on_the_guest_μB": 0.88, "highest_filled_orbital": {"eV": -0.09, "percent_on_the_guest": 58}, "lowest_empty_orbital": {"percent_on_the_guest": 59}}, "0": {"no_atom_moved_in_this_functional": true, "nearest_atoms_Å": {"Al": [2.6, 2.62, 2.66, 2.68], "Sb": [3.06, 3.07, 3.08, 3.08, 3.1, 3.11]}, "largest_move_of_a_host_atom_Å": 0.04, "the_cell's_moment_μB": 2, "moment_on_the_guest_μB": 1.52, "highest_filled_orbital": {"eV": 0.21, "percent_on_the_guest": 53}, "lowest_empty_orbital": {"eV": 1.49, "percent_on_the_guest": 72}}, "-2": {"nearest_atoms_Å": {"Al": [2.4, 2.52, 2.56, 2.56], "Sb": [2.7, 2.71, 2.71]}, "largest_move_of_a_host_atom_Å": 1.73, "the_cell's_moment_μB": 0, "highest_filled_orbital": {"eV": 0.63, "percent_on_the_guest": 58}, "lowest_empty_orbital": {"eV": 1.51, "percent_on_the_guest": 44}}}}, "HSE06": {"moments_and_shares": "Hirshfeld's and Voronoi's, in our DFT code", "by_charge": {"+1": {"nearest_atoms_Å": {"Al": [2.62, 2.63, 2.74, 2.75], "Sb": [2.98, 2.99, 3.01, 3.02, 3.19, 3.24]}, "largest_move_of_a_host_atom_Å": 0.16, "the_cell's_moment_μB": 1, "moment_on_the_guest_μB": 0.85, "highest_filled_orbital": {"eV": -0.21, "percent_on_the_guest": 3}, "lowest_empty_orbital": {"eV": 0.87, "percent_on_the_guest": 40}}, "0": {"nearest_atoms_Å": {"Al": [2.61, 2.62, 2.67, 2.68], "Sb": [3.08, 3.09, 3.09, 3.09, 3.11, 3.12]}, "largest_move_of_a_host_atom_Å": 0.04, "the_cell's_moment_μB": 2, "moment_on_the_guest_μB": 1.53, "highest_filled_orbital": {"eV": 0.07, "percent_on_the_guest": 22}, "lowest_empty_orbital": {"eV": 1.95, "percent_on_the_guest": 11}}, "-2": {"nearest_atoms_Å": {"Al": [2.39, 2.51, 2.55, 2.55], "Sb": [2.69, 2.7, 2.7]}, "largest_move_of_a_host_atom_Å": 1.72, "the_cell's_moment_μB": 0, "highest_filled_orbital": {"eV": 0.56, "percent_on_the_guest": 28}, "lowest_empty_orbital": {"eV": 1.86, "percent_on_the_guest": 18}}}}, "DD-RSH-CAM": {"moments_and_shares": "Hirshfeld's and Voronoi's, in our DFT code", "by_charge": {"+1": {"nearest_atoms_Å": {"Al": [2.62, 2.63, 2.75, 2.75], "Sb": [2.98, 2.99, 3.02, 3.02, 3.19, 3.24]}, "largest_move_of_a_host_atom_Å": 0.16, "the_cell's_moment_μB": 1, "moment_on_the_guest_μB": 0.99, "highest_filled_orbital": {"eV": -0.21, "percent_on_the_guest": 2}, "lowest_empty_orbital": {"eV": 0.93, "percent_on_the_guest": 38}}, "0": {"nearest_atoms_Å": {"Al": [2.61, 2.63, 2.67, 2.68], "Sb": [3.09, 3.09, 3.09, 3.1, 3.11, 3.13]}, "largest_move_of_a_host_atom_Å": 0.04, "the_cell's_moment_μB": 2, "moment_on_the_guest_μB": 1.66, "highest_filled_orbital": {"eV": -0.04, "percent_on_the_guest": 9}, "lowest_empty_orbital": {"eV": 2.0, "percent_on_the_guest": 10}}, "-2": {"nearest_atoms_Å": {"Al": [2.39, 2.51, 2.55, 2.55], "Sb": [2.68, 2.69, 2.69]}, "largest_move_of_a_host_atom_Å": 1.72, "the_cell's_moment_μB": 0, "highest_filled_orbital": {"eV": 0.5, "percent_on_the_guest": 25}, "lowest_empty_orbital": {"eV": 1.93}}}}}, "structure": {"host": {"relaxed_in": "r²SCAN+rVV10", "relaxed_by": "our DFT code", "cell": {"a": 6.158}, "sites": [["Al", "4a", 0, 0, 0], ["Sb", "4c", 0.25, 0.25, 0.25]], "starting_structure": "a measured one from the Crystallography Open Database"}, "defect_in_r²SCAN+rVV10": {"supercell_vectors_Å": [[9.237, 0.0, -9.237], [0.0, 9.237, -9.237], [9.237, 9.237, 0.0]], "the_16_nearest_atoms_from_the_guest_by_charge_Å": {"+2": [["Al", 1.53, 1.51, 1.53], ["Al", -1.55, 1.51, -1.56], ["Al", -1.6, -1.61, 1.57], ["Al", 1.59, -1.62, -1.6], ["Sb", -0.01, 3.02, -0.02], ["Sb", 3.03, -0.06, -0.05], ["Sb", -0.05, -0.06, 3.03], ["Sb", 0.0, -3.05, -0.01], ["Sb", 0.02, -0.06, -3.05], ["Sb", -3.05, -0.05, 0.01], ["Al", -1.57, 4.59, 1.56], ["Al", 1.56, 4.59, -1.58], ["Al", -1.58, 1.55, 4.6], ["Al", 1.55, -1.59, 4.6], ["Al", 4.61, 1.55, -1.58], ["Al", 4.6, -1.59, 1.54]], "+1": [["Al", 1.46, 1.57, 1.48], ["Al", -1.47, 1.57, -1.49], ["Al", -1.51, -1.68, 1.52], ["Al", 1.51, -1.68, -1.53], ["Sb", 2.97, -0.05, -0.04], ["Sb", -2.97, -0.05, 0.04], ["Sb", -0.04, -0.05, 3.01], ["Sb", 0.03, -0.05, -3.02], ["Sb", 0.0, 3.21, 0.0], ["Sb", 0.0, -3.24, -0.01], ["Al", 4.55, 1.52, -1.57], ["Al", 4.55, -1.56, 1.55], ["Al", -4.56, 1.52, 1.57], ["Al", -4.55, -1.56, -1.55], ["Al", -1.57, 1.52, 4.58], ["Al", 1.57, 1.52, -4.59]], "0": [["Al", 1.5, 1.5, 1.51], ["Al", -1.51, 1.5, -1.53], ["Al", -1.52, -1.56, 1.53], ["Al", 1.53, -1.56, -1.55], ["Sb", -3.06, -0.02, 0.0], ["Sb", 3.07, -0.02, -0.02], ["Sb", 0.0, 3.08, -0.01], ["Sb", -0.01, -0.02, 3.08], ["Sb", 0.01, -0.02, -3.1], ["Sb", 0.0, -3.11, -0.01], ["Al", -4.6, 1.52, 1.54], ["Al", 4.6, 1.52, -1.56], ["Al", -1.55, 4.61, 1.53], ["Al", -1.56, 1.52, 4.61], ["Al", 4.61, -1.57, 1.53], ["Al", -4.6, -1.56, -1.55]], "-2": [["Al", 1.39, -1.37, -1.39], ["Al", -0.72, -2.29, 0.74], ["Al", -0.68, 0.72, -2.36], ["Al", 2.37, 0.7, 0.66], ["Sb", -2.39, -0.84, -0.94], ["Sb", 0.97, -0.82, 2.39], ["Sb", 0.9, 2.4, -0.89], ["Sb", -2.13, 2.19, 2.14], ["Al", -3.81, 0.71, 0.64], ["Al", -0.62, 0.71, 3.81], ["Al", -0.64, 3.86, 0.66], ["Sb", 0.77, -3.91, -0.76], ["Sb", 0.84, -0.78, -3.96], ["Sb", 3.97, -0.82, -0.87], ["Sb", -2.26, -3.85, 2.27], ["Sb", 3.89, 2.27, 2.22]]}}}, "notes": {"on all the methods": ["Charges from +4 to −4 were calculated, in a supercell of 54 atoms whose images lie 13.1 Å apart. There, at one mean-value k-point, away from Γ, VASP relaxed 107 defect structures with PBEsol, and then, with r²SCAN+rVV10, the best at each charge that the defect held. A relaxation stops, often at its first step in the second functional, once it is predicted to gain under 4 meV more in the first or 8 meV in the second (16 after its first step), and that gain is counted. One that runs out of steps may have up to 50 meV left. The size correction (after Kumagai and Oba) uses a static permittivity of 11.5. Of the structures in PBEsol, 60 began from random places, at charges of +2, +1, 0, −1 and −2. Where PBEsol left other forms near the best there, the lowest few were relaxed in r²SCAN+rVV10 too. Last, eleven in PBEsol began from the best structure of a nearby charge. That stage found no clearly lower state that is counted. Since the first supercell's size can decide between close structures, one more of them, at a charge of +1, was relaxed in r²SCAN+rVV10 in a larger one too. No clearly lower state came of that.", "Only its likeliest places and some random ones were calculated, so a lower one may have been missed.", "A guest that takes a host atom's site, and leaves that atom between the others, can count as this defect too, but the search often misses such forms. The values aren't compared with those of the two as separate defects, which may cost less.", "Only the nearest neighbours are listed, so longer bonds may be left out.", "Every value leaves out spin–orbit coupling, which in r²SCAN+rVV10 narrows the host's gap by 0.21 eV (14%).", "The host was relaxed with its symmetry kept. On a coarser k-mesh that both codes took, VASP's gap with the supercell's PAW files differs from our DFT code's in HSE06 by +0.052 eV (+3.0%), and in DD-RSH-CAM by +0.204 eV (+11.4%). The conduction-band bottom is set by our DFT code's gap, so depths below it from VASP's cells would change by as much against VASP's own.", "DD-RSH-CAM's share of exact exchange comes from the electronic permittivity in r²SCAN, and wasn't made self-consistent. Fitted to the screening in the random-phase approximation on r²SCAN's bands, its inverse range is 1.14 Å⁻¹.", "The search can still miss a lower structure. In 91 settled defects of a random sample, twelve further random starting structures at each charge that they held lowered the least energy at some Fermi level by over 0.1 eV in 11, in r²SCAN's first supercell. The median of those falls was 0.4 eV (17% of the gap), and the largest 1.9 eV. Counting unstable charges too, 27 of 424 states fell by over 0.1 eV. This record's values include no such further random structures.", "To scale any error here, 0.1 eV is 5.7% of this crystal's gap in HSE06. The tests and other runs of ours that the methods' notes cite mostly used earlier builds of the programs."], "on r²SCAN+rVV10": ["Aligned by the mean electrostatic potential, HSE06's valence-band top lies 0.26 eV below r²SCAN+rVV10's, and its conduction-band bottom 0.07 eV above r²SCAN+rVV10's, whose gap is 1.42 eV with the supercell's settings. Unless it is said below, a deep level stays put while those edges move, so its depth changes by that edge's shift.", "With r²SCAN+rVV10, VASP also relaxed the states that are stable or nearly so in a larger supercell, of 128 atoms whose images lie 17.4 Å apart, and corrected them likewise. That changed their energies by −0.08 eV at +2, +0.02 eV at +1, 0.00 eV at 0, +0.02 eV at −1 and −0.05 eV at −2. In that cell they and the perfect crystal were last relaxed with four k-points in place of one, which by itself changed their energies by up to 0.03 eV. The results include those changes, while the structures and the relaxation that follows a capture are the first cell's. Any other charge takes the change of the nearest one that was repeated. Counting from the valence-band top, the first cell alone gave (+1/0) at 0.42 eV; (0/−2) at 1.53 eV.", "The level (0/−2) takes more than one electron at once, but there the charge −1 lies 0.09 eV higher, so near that a negative U isn't shown.", "At a charge of +2, it has 4 Al at 2.64 to 2.78 Å and 6 Sb at 3.02 to 3.05 Å. At a charge of +1, with one unpaired electron and 85% of the atoms' spin on one Ru, it has 4 Al at 2.60 to 2.73 Å and 4 Sb at 2.97 to 3.02 Å. At a charge of 0, with two unpaired electrons and 88% of the atoms' spin on one Ru, it has 4 Al at 2.60 to 2.68 Å and 6 Sb at 3.06 to 3.11 Å. At a charge of −2, it has 4 Al at 2.40 to 2.56 Å and 3 Sb at 2.71 Å, and one Al atom has moved 1.7 Å towards it.", "From its element at 0 K, whatever else that would form, it costs 1.30 eV less.", "By the forces that set off that motion, the phonons' mean energy is 22 meV, and so the Huang–Rhys factor is 7.9. That makes the band 0.14 eV wide at half its height in the cold, and 0.23 eV at 300 K. The two states' parabolas cross 2.0 eV up, which is the classical barrier to capture without light. Any error in HSE06's gap passes into these energies. Stiff modes rule the phonons' mean energy, so the Huang–Rhys factor is a lower bound. This isn't the light of a transition within Ru's own d or f shells, which wasn't calculated. In our tests of an earlier version of this method in GaN, emission peaks were 0.15 to 0.9 eV too low, or 4 to 26% of its gap.", "At a charge of −4 at least one starting structure didn't settle, or moved atoms too far out for this cell, and is left out. Where Ru has a partly filled d or f shell, its levels are less sure, since r²SCAN misplaces such a shell. That near the valence-band top, and at so high a charge, (+2/+1) may not lie in the gap at all, given the error of the correction for the cell's size. That near the conduction-band bottom, and at so high a charge, (0/−2) may not lie in the gap at all, given the error of the correction for the cell's size.", "With the Fermi level at the valence-band top, the formation energy is 3.99 eV at a charge of +3 and 11.12 eV at −4. By these runs those charges are never stable, and in a larger cell the defect may not keep them.", "The level (+2/+1) lies inside r²SCAN's own valence band, and would leave the gap if it moved with that edge to HSE06's.", "The chemical potentials rest on energies at 0 K in r²SCAN+rVV10, by our DFT code, of the elements, the host and any competing phases, each relaxed within its symmetry and searched for lower magnetic states in small cells. Those phases were picked from lists of known and predicted crystals by earlier calculations and learned potentials' estimates, so one may have been missed. Unmeasured cells that seem to be only the host with a little of the guest weren't counted."], "on HSE06": ["Our DFT code then relaxed the perfect cell and eight of the defect's structures in HSE06, on the same lattice but without dispersion forces. The perfect cell's atoms hardly moved. The valence-band top is the perfect cell's highest level, moved by HSE06's step from its k-point to the true top, and the gap of 1.8 eV is HSE06's by our DFT code.", "At each structure's end our DFT code searched for a lower electronic state, with the net spin free. The atoms were held in that search, so it can miss a state that is lower only once they have moved. For the states that count it found none more than 0.03 eV lower.", "With r²SCAN+rVV10, VASP also relaxed the states that are stable or nearly so in a larger supercell, of 128 atoms whose images lie 17.4 Å apart, and corrected them likewise. That changed their energies by −0.08 eV at +2, +0.02 eV at +1, 0.00 eV at 0, +0.02 eV at −1 and −0.05 eV at −2. In that cell they and the perfect crystal were last relaxed with four k-points in place of one, which by itself changed their energies by up to 0.03 eV. HSE06 wasn't run in that cell, and its energies at those charges are given the same changes. Any other charge takes the change of the nearest one that was repeated.", "As the Fermi level rises through the gap, the defect's charge goes from +1 to 0, then −2. (+1/0) lies 0.25 eV above the valence-band top and 1.50 eV below the conduction-band bottom. (0/−2) lies 1.53 eV above the valence-band top and 0.22 eV below the conduction-band bottom. It takes more than one electron at once (negative U), and there the charge −1 lies 0.12 eV higher.", "Counting from the valence-band top, the study from r²SCAN+rVV10's energies, in the same gap, has (+2/+1) at 0.09 eV; (+1/0) at 0.40 eV; (0/−2) at 1.50 eV.", "At a charge of +1, with one unpaired electron and 76% of the atoms' spin on one Ru, it has 4 Al at 2.62 to 2.75 Å and 5 Sb at 2.98 to 3.19 Å. At a charge of 0, with two unpaired electrons and 77% of the atoms' spin on one Ru, it has 4 Al at 2.61 to 2.68 Å and 6 Sb at 3.08 to 3.12 Å. At a charge of −2, it has 4 Al at 2.39 to 2.55 Å and 3 Sb at 2.70 Å, and one Al atom has moved 1.7 Å towards it.", "The defect's own relaxation in HSE06 gained 0.02 eV at +3, 0.01 eV at +2, 0.01 eV at +1, 0.01 eV at 0, 0.01 eV at −1, 0.01 eV at −2, 0.01 eV at −3 and 0.02 eV at −4.", "The following capture's numbers are only for information, and aren't settled, since one of its two states isn't counted as stable. At a charge of −2 the defect can capture a hole from the valence-band top, which frees 1.42 eV. The atoms then move, by 17.0 amu^½ Å in mass-weighted distance, and give 0.35 eV to phonons, so the emission peaks at 1.06 eV. Of that relaxation, 0.04 eV is the correction for the cell's size, mostly for the ions' polarisation beyond it. The motion and its forces are only those within the cell. By the forces that set off that motion, the phonons' mean energy is 23 meV, and so the Huang–Rhys factor is 16. That makes the band 0.21 eV wide at half its height in the cold, and 0.33 eV at 300 K. The two states' parabolas cross 0.80 eV up, which is the classical barrier to capture without light. Any error in HSE06's gap passes into these energies. This capture is at the level (−1/−2), 1.42 eV above the valence-band top and 0.34 eV below the conduction-band bottom. That isn't among the levels above, since the state at a charge of −1 misses being stable by 0.12 eV where it comes nearest. In that state, with one unpaired electron and 76% of the atoms' spin on one Ru, it has 4 Al at 2.51 to 2.58 Å and 5 Sb at 2.92 to 3.01 Å.", "At a charge of −4 at least one starting structure didn't settle, or moved atoms too far out for this cell, and is left out. Where Ru has a partly filled d or f shell, its levels are less sure, since its starting structures and spins come from semilocal functionals, and a hybrid too can misplace such a shell. That near the conduction-band bottom, and at so high a charge, (0/−2) may not lie in the gap at all, given the error of the correction for the cell's size."], "on DD-RSH-CAM": ["Our DFT code then relaxed the perfect cell and eight of the defect's structures in DD-RSH-CAM, on the same lattice but without dispersion forces. The perfect cell's atoms hardly moved. The valence-band top is the perfect cell's highest level, moved by DD-RSH-CAM's step from its k-point to the true top, and the gap of 1.8 eV is DD-RSH-CAM's by our DFT code. DD-RSH-CAM's share of exact exchange falls from 100% at short range to 10% at long range, which is the inverse of the crystal's electronic permittivity, and is half way between at 0.4 Å.", "At each structure's end our DFT code searched for a lower electronic state, with the net spin free. The atoms were held in that search, so it can miss a state that is lower only once they have moved. For the states that count it found none more than 0.03 eV lower.", "With r²SCAN+rVV10, VASP also relaxed the states that are stable or nearly so in a larger supercell, of 128 atoms whose images lie 17.4 Å apart, and corrected them likewise. That changed their energies by −0.08 eV at +2, +0.02 eV at +1, 0.00 eV at 0, +0.02 eV at −1 and −0.05 eV at −2. In that cell they and the perfect crystal were last relaxed with four k-points in place of one, which by itself changed their energies by up to 0.03 eV. DD-RSH-CAM wasn't run in that cell, and its energies at those charges are given the same changes. Any other charge takes the change of the nearest one that was repeated.", "As the Fermi level rises through the gap, the defect's charge goes from +1 to 0, then −2. (+1/0) lies 0.13 eV above the valence-band top and 1.66 eV below the conduction-band bottom. (0/−2) lies 1.75 eV above the valence-band top and 0.04 eV below the conduction-band bottom. It takes more than one electron at once (negative U), and there the charge −1 lies 0.15 eV higher.", "Counting from the valence-band top, the study from r²SCAN+rVV10's energies, in HSE06's gap of 1.8 eV, has (+2/+1) at 0.09 eV; (+1/0) at 0.40 eV; (0/−2) at 1.50 eV.", "At a charge of +1, with one unpaired electron and 78% of the atoms' spin on one Ru, it has 4 Al at 2.62 to 2.75 Å and 5 Sb at 2.98 to 3.19 Å. At a charge of 0, with two unpaired electrons and 83% of the atoms' spin on one Ru, it has 4 Al at 2.61 to 2.68 Å and 6 Sb at 3.09 to 3.13 Å. At a charge of −2, it has 4 Al at 2.39 to 2.55 Å and 3 Sb at 2.69 Å, and one Al atom has moved 1.7 Å towards it.", "The defect's own relaxation in DD-RSH-CAM gained 0.02 eV at +3, 0.02 eV at +2, 0.02 eV at +1, 0.01 eV at 0, 0.01 eV at −1, 0.01 eV at −2, 0.01 eV at −3 and 0.02 eV at −4.", "The following capture's numbers are only for information, and aren't settled, since one of its two states isn't counted as stable. At a charge of −2 the defect can capture a hole from the valence-band top, which frees 1.60 eV. The atoms then move, by 17.0 amu^½ Å in mass-weighted distance, and give 0.43 eV to phonons, so the emission peaks at 1.16 eV. Of that relaxation, 0.04 eV is the correction for the cell's size, mostly for the ions' polarisation beyond it. The motion and its forces are only those within the cell. By the forces that set off that motion, the phonons' mean energy is 21 meV, and so the Huang–Rhys factor is 21. That makes the band 0.22 eV wide at half its height in the cold, and 0.36 eV at 300 K. The two states' parabolas cross 0.78 eV up, which is the classical barrier to capture without light. Any error in DD-RSH-CAM's gap passes into these energies. This capture is at the level (−1/−2), 1.60 eV above the valence-band top and 0.19 eV below the conduction-band bottom. That isn't among the levels above, since the state at a charge of −1 misses being stable by 0.15 eV where it comes nearest. In that state, with one unpaired electron and 79% of the atoms' spin on one Ru, it has 4 Al at 2.51 to 2.58 Å and 5 Sb at 2.91 to 3.02 Å.", "At a charge of −4 at least one starting structure didn't settle, or moved atoms too far out for this cell, and is left out. Where Ru has a partly filled d or f shell, its levels are less sure, since its starting structures and spins come from semilocal functionals, and a hybrid too can misplace such a shell. That near the conduction-band bottom, and at so high a charge, (0/−2) may not lie in the gap at all, given the error of the correction for the cell's size."]}, "run_times": ["HSE06 single point, with a search for lower states, in our DFT code, 2 runs (54 to 55 atoms): 15 to 18 s each on one H200.", "HSE06 relaxation, with a search for lower states, in our DFT code, 9 runs (54 to 55 atoms): 9 to 22 s each on one H200.", "HSE06 band edges of the host in our DFT code (2 atoms): 6 s on 16 vCPUs (AMD EPYC).", "DD-RSH-CAM single point, with a search for lower states, in our DFT code, 2 runs (54 to 55 atoms): 15 to 32 s each on one H200.", "DD-RSH-CAM relaxation, with a search for lower states, in our DFT code, 9 runs (54 to 55 atoms): 11 to 40 s each on one H200.", "DD-RSH-CAM band edges of the host in our DFT code (2 atoms): 7 s on 16 vCPUs (AMD EPYC).", "HSE06 relaxation, with a search for lower states, in our DFT code (55 atoms): 1,180 s on 8 vCPUs (Intel Xeon).", "DD-RSH-CAM relaxation, with a search for lower states, in our DFT code (55 atoms): 697 s on 8 vCPUs (Intel Xeon).", "HSE06 single point of a reference in our DFT code (2 atoms): 35 s on 8 vCPUs (AMD EPYC).", "r²SCAN+rVV10 single point, with a search for lower states, in our DFT code, 5 runs (54 to 55 atoms): 38 to 143 s each on 8 vCPUs (AMD EPYC, Intel Xeon).", "r²SCAN+rVV10 single point of a reference in our DFT code (2 atoms): 4 s on 8 vCPUs (AMD EPYC).", "G₀W₀ of the host in our DFT code (2 atoms): 9 s on 16 vCPUs (AMD EPYC).", "G₀W₀ of a doped supercell in our DFT code (55 atoms): 120 s on 16 vCPUs (Intel Xeon)."]}